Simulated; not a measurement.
{"formula": "Cs2Th(SH)2S2", "space_group": "P-1", "property": "relaxed structure and formation energy", "method": {"name": "r²SCAN+rVV10", "program": "our DFT code"}, "notes": ["A learned potential took the relaxation's first steps, and DFT finished it. No distortion of lower symmetry was looked for, except any that an order of spins or orbitals brings, so the crystal may be unstable against one.", "The values with spin–orbit coupling rest on a further run, with no atom moved. All the others leave it out. In our tests on ThN and ThTe, the coupling raised the formation energy by 0.01 eV per atom in our DFT code, but by 0.06 and 0.03 in VASP.", "The hull is built from a list of measured and predicted phases of these elements, in the same method. Most of those were relaxed by a learned potential and then loosely by DFT, which in a few left the potential's cell as it was.", "In our tests the cohesive energies of Th to Cm missed by up to 1 eV per atom.", "The formation energy leaves out zero-point energy, which matters with so much hydrogen.", "A label such as S1 counts that element's sites, in the structure's order.", "The formation energy is relative to bcc Cs, fcc Th, H₂ molecules and orthorhombic S₈.", "Our list of phases has no other structure of this formula, so none was compared.", "Thorium has no stable isotope, so this crystal is radioactive.", "The gap in r²SCAN+rVV10 is typically 20 to 30% too narrow, by our tests."], "values": {"formation_energy_eV_per_atom": -1.393, "energy_above_hull_meV_per_atom": 32, "cohesive_energy_eV_per_atom": 4.16, "band_gap_eV": 3.01, "gap_is_direct": false, "least_direct_gap_eV": 3.12, "density_g_per_cm3": 4.13, "volume_Å3_per_atom": 28.08, "magnetic_order": "none", "formation_energy_with_spin_orbit_eV_per_atom": -1.393, "band_gap_with_spin_orbit_eV": 2.99, "least_direct_gap_with_spin_orbit_eV": 3.13, "dimensions_of_bonding": 3, "is_polar": false, "nearest_neighbours_Å": {"H–S": 1.35, "Th–S": 2.74, "Cs–S": 3.6}, "neighbours": {"Cs": "8 S at 3.60 to 3.84 Å", "Th": "6 S (2 at 2.74, 2 at 2.77 and 2 at 2.88 Å) [ThS₆ octahedron, angles 83 to 97°]", "H": "1 S at 1.35 Å, facing 1 S at 2.86 Å (S–H···S 154°)", "S1": "1 H at 1.35 Å, 1 Th at 2.88 Å and 4 Cs at 3.61 to 3.84 Å", "S2": "2 Th at 2.74 and 2.77 Å (97° apart) and 4 Cs at 3.60 to 3.68 Å"}, "lowest_mixture_of_other_formulas": [{"formula": "CsSH", "space_group": "I4/m", "share_of_atoms": 0.667, "formation_energy_eV_per_atom": -0.973, "structure_is_from": "the Materials Project"}, {"formula": "ThS2", "space_group": "Pnma", "share_of_atoms": 0.333, "formation_energy_eV_per_atom": -2.329, "structure_is_from": "the Materials Project"}], "energy_above_that_mixture_meV_per_atom": 32}, "structure": {"cell": {"a": 4.118, "b": 7.56, "c": 9.081, "alpha": 112.73, "beta": 102.71, "gamma": 91.06}, "sites": [["Cs", "2i", 0.1449, 0.6307, 0.2798], ["Th", "1a", 0, 0, 0], ["H", "2i", 0.1453, 0.8905, 0.6543], ["S", "2i", 0.174, 0.167, 0.3554], ["S", "2i", 0.4963, 0.757, -0.0006]], "relaxed_in": "r²SCAN+rVV10", "before_relaxation": {"source": "a calculated one from the Alexandria database", "space_group": "P-1", "cell": {"a": 4.171, "b": 7.665, "c": 9.299, "alpha": 113.37, "beta": 102.67, "gamma": 91.13}, "sites": [["Cs", "2i", 0.147, 0.6347, 0.2799], ["Th", "1a", 0, 0, 0], ["H", "2i", 0.148, 0.8735, 0.6601], ["S", "2i", 0.1739, 0.1736, 0.35], ["S", "2i", 0.496, 0.7627, 0.0007]]}}, "notes_on_the_results": {"notes": ["Through its 6 S, Th shares edges with 2 Th. That count leaves out Cs.", "No moments survive from a start with parallel spins.", "The band gap is indirect, from a point near k = (0.24, 0, 0) to the zone-boundary point k = (0, 0, 0.5). The least direct gap lies at the zone-boundary point k = (0, 0, 0.5). Here k is in the reciprocal axes of the conventional cell."], "on_the_method": {"known_error": "On compounds with a large volume per atom in our tests, it missed measured formation enthalpies by 0.06 eV per atom and volumes by 1.7% on average. Its competing phases and elements may have used any of our builds. Put on one zero, their energies agreed within 0.13 meV per atom in nine of ten, but about one magnetic run in fifty ended in another state."}}, "run_times": {"relaxation_and_ground_state": ["The learned potential PET-MAD, first guess at the structure, which DFT may not use (9 atoms): 15 s on 4 vCPUs (AMD EPYC).", "Our DFT code, r²SCAN+rVV10 single point, 2 runs (9 atoms): 7 s (48 k-points, spin-polarised) and 7 s (160 k-points) on 16 vCPUs (Intel Xeon).", "Our DFT code, r²SCAN+rVV10 single point (9 atoms, 36 k-points): 13 s on 4 vCPUs (Intel Xeon).", "Our DFT code, r²SCAN+rVV10 relaxation (9 atoms, 48 k-points, 7 steps): 7 s on 16 vCPUs (AMD EPYC).", "Our DFT code, r²SCAN+rVV10 single point with band energies, 2 runs (9 atoms, 48 k-points): 6 s (bands at 38 k-points) and 9 s (bands at 175 k-points) on 16 vCPUs.", "Our DFT code, r²SCAN+rVV10 single point with band energies (9 atoms, 48 k-points, bands at 30 k-points): 29 s on 4 vCPUs (Intel Xeon).", "Our DFT code, r²SCAN+rVV10+SOC single point with band energies (9 atoms, 36 k-points, bands at 14 k-points): 6 s on 16 vCPUs (AMD EPYC).", "Together these used 15 vCPU-minutes."]}}